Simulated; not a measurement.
{"formula": "MgZnSeS", "space_group": "R3m", "property": "point defect", "of": {"defect": "Mg vacancy"}, "method": {"name": "r²SCAN supercell at one k-point, searched from several starting structures in PBEsol, corrected for its size, and set against HSE06's band edges", "program": "VASP 6.6.1, with our DFT code for the band edges and the permittivity, and pydefect 0.10.1 for the correction", "known_error": "This sort of defect wasn't checked systematically, but donors' levels deeper than 0.1 eV were 0.4 eV from measured ones on average, and anion vacancies' 0.6 eV, and localised holes were up to 0.8 eV too deep; formation energies were 0.5 eV off for Schottky and Frenkel pairs, nearly all in halides, and a like calculation of neutral oxygen vacancies was 0.8 eV off."}, "notes": ["Charges from +4 to −2 were calculated, in a supercell of 48 atoms whose images lie 10.6 Å apart. There, at one mean-value k-point, away from Γ, VASP relaxed 36 defect structures with PBEsol, and then, with r²SCAN, the best at each charge that the defect held. A relaxation stops, often at its first step in the second functional, once it is predicted to gain under 4 meV more in the first or 8 meV in the second, and that gain is counted. One that runs out of steps may have up to 50 meV left. The size correction (after Kumagai and Oba) uses a static permittivity of 7.6 to 7.9 by axis.", "At a charge of 0 or above, the vacancy's holes can bond the anions around it in many ways. So further starting structures brought those anions together, or moved one towards the empty site. The most promising new structures, if any, were also relaxed in r²SCAN, and count where it finds them clearly lower. A still lower one isn't ruled out.", "The remaining notes are on the crystal's structure and ground state.", "The gap in r²SCAN is typically 20 to 30% too narrow, by our tests."], "caution": "Some of these results are doubtful; see the notes after them.", "values": {"host_band_gap_eV": 3.02, "stable_charges": [2, -1, -2], "transition_levels": [{"charges": "+2/-1", "above_valence_band_eV": null, "below_conduction_band_eV": null}, {"charges": "-1/-2", "above_valence_band_eV": 1.45, "below_conduction_band_eV": 1.58, "kind": "hole localised at the defect"}], "formation_energy_with_fermi_level_at_valence_band_top_eV": {"+3": 2.14, "+2": 1.62, "+1": 2.75, "0": 3.0, "-1": 3.11, "-2": 4.56}, "formation_energy_with_fermi_level_in_mid_gap_eV": 1.54, "growth_for_these_energies": {"favours_the_defect": "most", "chemical_potentials_from_elements_at_0_K_eV": {"Mg": -3.09}, "in_equilibrium_with": ["the phases into which the crystal would decompose, in its place", "elemental Se", "solid MgS from the Materials Project", "solid ZnSe from the Materials Project", "solid ZnS from the Materials Project"]}, "opposite_growth": {"chemical_potentials_from_elements_at_0_K_eV": {"Mg": -1.24}, "in_equilibrium_with": ["the phases into which the crystal would decompose, in its place", "elemental Zn", "solid ZnSe from the Materials Project", "solid MgSe from the Materials Project"], "adds_to_formation_energy_eV": 1.85}, "unpaired_electrons": {"+2": 0, "-1": 1, "-2": 0}, "capture_of_a_carrier": {"charge_before": -1, "captures": "electron", "zero_phonon_line_eV": 1.57, "relaxation_energy_eV": 0.57, "mean_phonon_energy_meV": 22, "huang_rhys_factor": 25.8, "classical_barrier_to_nonradiative_capture_eV": 0.44, "emission_peak_if_radiative_eV": 1.01, "emission_width_at_300_K_eV": 0.42}}, "structure": {"cell": {"a": 4.011, "c": 19.619}, "sites": [["Mg", "3a", 0, 0, 0], ["Zn", "3a", 0, 0, 0.4923], ["Se", "3a", 0, 0, 0.8683], ["S", "3a", 0, 0, 0.3731]], "relaxed_in": "r²SCAN", "starting_structure": "a calculated one from the Alexandria database"}, "ground_state": {"method": "r²SCAN", "program": "our DFT code", "energy_above_hull_meV_per_atom": 26, "magnetic_order": "none"}, "notes_on_the_results": {"notes": ["Aligned by the mean electrostatic potential, HSE06's valence-band top lies 0.36 eV below r²SCAN's, and its conduction-band bottom 0.13 eV above r²SCAN's, whose gap is 2.53 eV with the supercell's settings. Unless it is said below, a deep level stays put while those edges move, so its depth changes by that edge's shift.", "The level (+2/−1) isn't settled, since if the localised hole comes out too deep, it comes out too near the valence band. The crossing (+2/−2) doesn't depend on that, and lies 0.74 eV above the valence-band top. At the level (−1/−2) the hole is localised on a single Se (one with 3 Zn neighbours). Its energy is taken from the orbital that it empties, in the distorted cell with that orbital filled, since r²SCAN would spread it out, and moves with the valence-band top from r²SCAN to HSE06.", "At a charge of −2, its 3 nearest S (at first 2.44 Å away) move about 0.05 Å inwards, and its nearest Se (at first 2.58 Å away) moves about 0.1 Å inwards. At a charge of +2, one Se atom nearby moves 3.1 Å, into the empty site, and then has 3 S at 2.45 to 2.48 Å. At a charge of −1 the defect has the localised hole. 71% of its orbital is on one Se. The Se's 3 bonds to Zn, of 2.40 Å, lengthen by 0.10 Å. The Se moves 0.29 Å relative to those neighbours.", "At a charge of 0 it or the atoms near it can rearrange, but the best such structure that was found misses being stable by 0.39 eV where it comes nearest: one S atom nearby moves 1.0 Å, and then has 1 Se at 2.28 Å and 2 Mg at 2.48 to 2.50 Å.", "These energies put the crystal 26 meV per atom above its competing phases of other formulas, which is within the functional's error, so it is taken as level with them, which narrows the chemical potentials' range or fixes them.", "At a charge of −1 the defect can capture an electron from the conduction-band bottom, which frees 1.57 eV. The atoms then move, by 4.1 amu^½ Å in mass-weighted distance, and give 0.57 eV to phonons, so the emission peaks at 1.01 eV. Of that relaxation, 0.19 eV is the correction for the cell's size, mostly for the ions' polarisation beyond it. The motion and its forces are only those within the cell. By the forces that set off that motion, the phonons' mean energy is 22 meV, and so the Huang–Rhys factor is 26. That makes the band 0.26 eV wide at half its height in the cold, and 0.42 eV at 300 K. The two states' parabolas cross 0.44 eV up, which is the classical barrier to capture without light. Any error in HSE06's gap passes into these energies. Stiff modes rule the phonons' mean energy, so the Huang–Rhys factor is a lower bound. In our tests in GaN, this method's emission peaks were 0.15 to 0.9 eV too low.", "These numbers aren't settled, and are only for information. Counted from the valence-band top, the runs put the level (+2/−1) at 0.50 eV.", "With the Fermi level at the valence-band top, the formation energy is 3.15 eV at a charge of +4. By these runs that charge is never stable, and in a larger cell the defect may not keep it.", "With the Fermi level less than 0.74 eV below the conduction-band bottom its energy is below zero, so it would form until it had pushed the Fermi level back.", "The size correction reaches 1.5 eV, so the energy at a charge of +3 is less sure. At a charge of +2 it has in effect become Se on Mg's site beside a vacancy of Se. No barrier to that change was calculated, so a plain vacancy may persist, with other levels. Only the nearest neighbours are listed, so longer bonds may be left out. HSE06 often makes so wide a gap too narrow, by a few tenths of an eV or, in the widest, by over 2 eV, so levels may lie further from one edge or both than is given, and one just inside the true gap may be missed. The edges' error also passes into the formation energies of charged states, and of those with a shallow or localised carrier."]}, "run_times": {"this_property": ["Our DFT code, r²SCAN single point (4 atoms, 108 k-points): 4 s on 4 vCPUs (AMD EPYC).", "Our DFT code, HSE06 single point (4 atoms, 108 k-points): 11 s on 16 vCPUs (AMD EPYC).", "Our DFT code, r²SCAN single point with band energies (4 atoms, 196 k-points, bands at 4 k-points): 5 s on 4 vCPUs (AMD EPYC).", "Our DFT code, r²SCAN DFPT Γ-point phonons, permittivity and Born charges with their ground state (4 atoms, 196 k-points, further k-points of its own for the field's response): 27 s on 4 vCPUs (AMD EPYC).", "pydefect, finite-size charge corrections, 40 runs: 2 to 4 s each on 4 vCPUs (AMD EPYC), summing to 1.8 min.", "Its runs, timed or not, include those on the perfect crystal, and any on an element, but not those behind its hull of competing phases."]}}